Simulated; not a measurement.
{"film": "PtSi", "face": "PtSi(011)", "precursor": "PtF6", "co_reactants": ["Si2Cl6", "H2"], "about": "A calculated cycle of thermal atomic layer deposition (ALD), in growth on one face of the film itself, so it says nothing of nucleation on another material. Its values are calculated, and use a measurement only where they say so. The precursor and the process may never have been tried, and volatility wasn't calculated. * marks an adsorbed species, (g) a gas and (s) a solid. Formulas show which atoms are joined, and no multiple bonds.", "caveat": "In rev-vdW-DF2's tests of this slab with Cl, CO and an adatom, a finer k-mesh than the energies' moved an energy of adsorption by up to 0.02 eV (1.4%), and more held layers by 0.11 eV (9.7%), where the percentages are of those energies' mean size.", "series": ["Thermal ALD on PtSi(011) with Si2Cl6 and then H2, in which the metal's precursor changes", "Thermal ALD on PtSi(011) from PtF6, in which the co-reactant changes", "Thermal ALD from PtF6 and Si2Cl6 and then H2, in which the film or its face changes"], "conditions": "PtF6 at 10 Pa for 2 s, then Si2Cl6 at 100 Pa for 10 s, then H2 at 100 Pa for 10 s, each followed by 5 s in vacuum.", "method": {"slab": "The slab was cut from the crystal at rev-vdW-DF2's lattice (a = 5.657, b = 3.626, c = 5.967 Å), and is 8.2 Å thick, with its lowest 50% of atoms held and Si outermost. In rev-vdW-DF2 it had the lowest surface energy of 37 endings of 9 low-index faces that aren't polar, each in its smallest cell, at chemical potentials midway between those of the film's equilibria with its two neighbouring solids.", "dft": "Plane-wave PAW DFT in our DFT code. Each adsorbed fragment and each step was calculated alone on a slab about 11 to 14 Å wide. Learned potentials proposed poses and paths, and rev-vdW-DF2 gave the structures and the adsorbates' harmonic vibrations. r²SCAN+rVV10, optB88-vdW and RPBE are single points on those. optB88-vdW is close kin to rev-vdW-DF2, so their agreement shows little. RPBE has no dispersion, and can leave a molecule unbound on those structures, which acts as a false barrier to its landing, so its kinetics means little for bulky precursors.", "network": "The steps were listed by rule: the loss of each ligand, the scissions of small fragments, chosen transfers of H and of ligands, and the ways to volatile products. A step outside that list may be faster. A metal complex or silane that any of our cycles doses is taken only in the pose in which it lands, even where a step makes it on the face. Some have a form that is lower by 0.2 to about 2 eV, so such a step can be far too slow.", "rates": "Harmonic transition-state theory, on the adsorbates' own modes less a saddle's lowest, with those under 50 cm⁻¹ raised to that, and ideal gases with their full entropy. There's no tunnelling, and equivalent paths count once. Diffusion and a molecule's landing in its adsorbed state are assumed to have no barrier. An atom joins or leaves a solid, with no barrier, as a bare adatom. On a flat face a lone one usually lies well above the solid, so the last ligand may leave more easily at a real step or island. A metal atom can also do so with one of the face's O, as at a kink, and in a further run with one halogen. Either can give etching, which may or may not be real. Where DFT's layers of a compound film's own elements, or of Al or Zn, gather into islands, atoms also pass straight between those and the solids, which can speed etching as well as growth, though a step's values are a lone adatom's. Other atoms first have to leave theirs.", "simulation": "Our own mean-field rate equations, with 15 sites a nm² and nothing fitted to measurements, ran from the clean face for up to 100 cycles. Residues can go on building up for thousands, so even a growth that isn't marked as still changing may later fall, or stop. By-products never return, one with a metal, Si or B but no C or H leaves no faster than its vapour pressure in that functional allows (where it isn't also a reactant, and the calculated solids and 100 Pa of O2 can make it up; RPBE's is often many powers of ten above the others', and can give false etching), and the face keeps its structure. In a cycle, residues stay on top and block the face, and a solid that their chemical potentials favour is only noted. The precursor was also run by itself, on the steps that all its cycles on this face share, and once more with its metal's carbides, nitrides, oxides and phosphides free to grow and one atomic layer of the film within reach. Any carbon of its own can also become graphite, with no barrier, in a third such run, and in no other. In those three its own O, and its N except on a nitride, are crowded as its other fragments are. No other solid has a surface of its own, so the model can miss the growth of an oxide that ends a real window. The cycles ended sooner only where they repeated exactly, or were very slow to integrate. Any others are marked as still changing if their deposit varied by over 5% plus 0.005 atoms a nm² in the last 30, unless they swing. A swing's mean can depend on the time steps. The metal and each calculated compound of the film's two elements can grow, with no barrier to nucleation or to mixing, though a bare metal atom reaches a compound only through its pure solid, and one atomic layer of the earlier film can react in each cycle, or in the whole of a reactant's run by itself. Many windows rest on that depth. Pt2Si3 is left out, as it's unstable to PtSi and Si at 300 °C in all four functionals. Si or B that nothing takes up stays adsorbed, so its dose limits itself by assumption. Bare foreign adatoms that are under 1e-20 a site name no solid, unless the face also holds islands of them, or bare carbon chains. A gas whose solids weren't calculated is assumed to have another halide's vapour pressure: PtCl2 takes PtI2's. In rev-vdW-DF2 at 300 °C, 37 pairs of one metal's like chlorides, bromides and iodides, of which at least one was under 100 Pa, differed by a mean 0.8 powers of ten (6% of the free energy of vaporisation), and Mo's and Rh's fluorides by up to 4.", "crowding": "A fragment's binding weakens as in DFT's layers of it, or of one with the same two or more atoms other than H, and steeply beyond the densest, which a small cell can make too sharp for a large ligand. Any other, and NH3, is raised by the layer's spreading pressure times its van der Waals footprint, and if it's volatile by at most its binding. Any attraction in DFT's layers is left out, unless single atoms gather into islands. A gas with a calculated vapour pressure counts as volatile above 1e-4 Pa, a sharp switch that can itself start or stop the growth. Only this cycle's own layers lend their curves, so another cycle on this face may crowd the same fragment differently. A molecule that may lie on top of the layer takes almost no room, so one that evaporates slowly can pile up past a layer. A metal complex's saddle is raised as its reactants are, and any other by the mean of its two sides. There are no hydrogen bonds between unlike species, so NH3 and H2O are hindered too much. In 5678 of our rev-vdW-DF2 calculations of a fragment or a saddle in a layer of another, made after this rule was chosen, the mean rise was 0.52 eV, and 0.80 eV by this rule, whose mean error was 0.50 eV (77% of the rises' mean size). 40% of those layers were of O, CO, Cl or F, and 75% on pure metals. A full layer can jam, since a step's products need their whole size in it, which can give a false lack of growth. Growth can be very sensitive to those sizes: making one residue 7% smaller cut one cycle's a hundredfold, and giving fragments that differ only in H their own sizes, in place of one, moved some onsets by over 200 K, in several functionals alike. The model also assumes that H crowds only H, that bare metal atoms crowd only each other, that a co-reactant's own O, N, halogen, Si, B, Al or Zn species crowd only each other (but for O beside a halide or oxide precursor), and that all the rest crowd each other. In DFT's layers those groups do crowd each other. The assumption stands in for a real layer's defects and for reactions on top of it, so the groups' amounts can add up to more than a real face holds. One further run has a single group."}, "checks_against_measurements": ["This model missed our pass mark against published processes (70% of each outcome right, and temperatures within 50 K, better than guessing their median and 75% in order). So did an earlier version, whose cases guided its changes. It ran at its own doses, on flat faces, and is fitted to no case, but wasn't built blind to any. Growth counted, self-limited or not, at any temperature that the paper tried, unless one foreign solid stayed favoured. The figures are rev-vdW-DF2's. Its new cases are too few for a pass. Of 6 processes that grew the metal, it grew it in 3, but all of those are just old cases with one more dose. In 6 that grew an oxide or a nitride, it grew no metal, but nothing else either. For 7 precursors, its temperatures of decomposition were a mean 219 K from the published ones (42% of the absolute temperature; +162 K with its sign), or 120 K (23%; +40 K) if their carbon can become graphite, against 85 K for guessing their median. Many of the published ones are only upper bounds, and one is disputed. On the old cases, which are no test of the changes, it grew the metal in 19 of the 24 that did (RPBE in 4, and rev-vdW-DF2 in 2 if every adsorbate crowds every other), and wrongly in 3 of the 11 that didn't. It was off by 78 K (16%; +58 K) in 18 lowest reported temperatures of growth, against 47 K for guessing, and by 267 K (50%; +255 K) in 8 of decomposition, or 126 K (24%; +37 K) with graphite, against 86 K. Temperatures outside 50 to 650 °C count as those ends, and without graphite 9 of the 15 precursors didn't decompose below 650 °C. Most of the processes that grew the metal burn the ligands of Ru, Rh or Ir, and none confirms the model's growth from a chloride, or of a silicide or an aluminide.", "Against the tabulated enthalpies of 26 whole reactions of 12 precursors (halides, carbonyls and RuO₄), for each molecule of precursor, the mean absolute error was 1.57 eV (47% of the mean size) in rev-vdW-DF2, 1.59 (47%) in r²SCAN+rVV10, 1.94 (57%) in optB88-vdW and 1.76 (52%) in RPBE. Every one was too far uphill in every method, so the methods' spread doesn't show this error. VASP repeated three of them in all but RPBE, and was a further 0.05 to 0.36 eV uphill (2% to 13% of the error). In rev-vdW-DF2, 93 differences between them of over 0.3 eV (5.1 on average) were 15% off, and 95% had the right sign. So rev-vdW-DF2 missed our pass mark (0.5 eV and 15%). For 3 that burn two precursors' ligands, the mean absolute error was 5.53 eV (8.9% of the mean size) in rev-vdW-DF2, 4.46 (7.1%) in r²SCAN+rVV10, 5.67 (9.1%) in optB88-vdW and 4.88 (7.8%) in RPBE. So rev-vdW-DF2 missed our pass mark (the same).", "Against 15 barriers of small molecules on Ru, Rh, Ir and NiAl, derived from measurements (three are those of functionals that match molecular beams, one of them RPBE), the mean absolute error was 0.41 eV (46% of the mean size) in rev-vdW-DF2, 0.50 (55%) in r²SCAN+rVV10, 0.35 (39%) in optB88-vdW and 0.16 (18%) in RPBE. On average rev-vdW-DF2 put the 7 from the gas 0.56 eV (77%) too low, the 5 splittings on the surface 0.29 eV (31%) too low and the 3 recombinations 0.28 eV (22%) too high. In rev-vdW-DF2, 29 differences between them of over 0.2 eV (0.87 on average) were 58% off, and 86% had the right sign. So rev-vdW-DF2 missed our pass mark (0.2 eV and 25%, with differences under 50% off and 85% right in sign). RPBE met it. Trends between faces are barely tested. No measured case had a halogen, a precursor or a large ligand, or was on Mo or a silicide.", "Against 9 binding energies of H, O and small molecules on Ru, Rh and Ir, derived from measurements, the mean absolute error was 0.33 eV (29% of the mean size) in rev-vdW-DF2, 0.49 (43%) in r²SCAN+rVV10, 0.33 (29%) in optB88-vdW and 0.29 (25%) in RPBE. In rev-vdW-DF2, all of them were too strong. RPBE's error is mostly that of NH₃ and two alkanes, which it binds too weakly or not at all. In rev-vdW-DF2, 7 differences between them of over 0.2 eV (0.61 on average) were 25% off, and 100% had the right sign. So rev-vdW-DF2 missed our pass mark (0.2 eV and 25%, with differences under 50% off and 85% right in sign). Trends between faces are barely tested. No measured case had a halogen, a precursor or a large ligand, or was on Mo or a compound."], "this_network": {"fragments": 50, "steps": {"with a saddle": 62, "with no saddle on their lowest proposed path": 4, "with an estimated top": 3, "dropped, since a fragment of theirs falls apart by itself": 3}, "layers": 9}, "how_steps_are_given": "Each functional's list is the reaction energy and the barrier (electronic, in eV), and log10 of the rate constant per second at 200, 300 and 400 °C. All are for the bare face, and count from reactants that lie apart, so crowding changes them. A rate is the constant times each reactant's coverage, and a landing's is for one site at its dose's pressure. The bonds and the prefactor are rev-vdW-DF2's, and the prefactor goes with the electronic barrier at 300 °C. The lists of fastest steps rank only scissions, chosen transfers and desorption, and not additions or most other reverse steps, which may be faster.", "cycle": {"simulation": "rev-vdW-DF2's at 375 °C", "outcome": "self-limited growth, off the film's composition", "its last cycle's balance for each Pt atom, to two figures, without traces but with side reactions, which an endless supply of gas can make huge": "3.7 PtF6(g) + 4.2 H2(g) → Pt(s) + 0.067 PtF5(g) + 2.6 PtF4(g) + 0.051 SiF4(g) + 1.3 F2(g) + 0.15 HCl(g) + 8.4 HF(g) + 0.054 F(g)", "doubt": "For its gases to leave at 375 °C, the model's crowding has to weaken their binding: PtF4's by at least 3.2 eV and F2's by at least 6.8 eV. On a real face they may stay, or react in another way.", "route": "One closed route along that cycle's net flows, for one unit of Pt. Others run beside it, so its net reaction needn't be the balance. On balance this route takes up no Si2Cl6.", "net": {"reaction": "PtF6(g) + 3 H2(g) → Pt(s) + 6 HF(g)", "electronic energy, and free energy at 200, 300 and 400 °C with each gas at 1 bar, in eV": {"rev-vdW-DF2": [-8.58, -9.71, -10.02, -10.33], "r²SCAN+rVV10": [-8.78, -9.91, -10.22, -10.53], "optB88-vdW": [-8.26, -9.39, -9.7, -10.01], "RPBE": [-8.58, -9.7, -10.02, -10.33]}, "agreement": "The functionals agree on the sign at 300 °C, where they differ by up to 0.52 eV, or 5% of its mean size.", "by_other_methods": {"about": "Enthalpy at 298 K, partly from measurement. The gases and the solid's free atoms are in each method, in Gaussians, with rev-vdW-DF2's vibrations. The atoms condense by their elements' measured enthalpies of sublimation (CRC Handbook, 2000), and a compound forms from its elements in rev-vdW-DF2. It has no spin–orbit coupling, whose lowering of a heavy atom would put deposition further downhill. No rate or simulation uses it. Against the tabulated enthalpies of 12 reductions of gaseous halides and oxides by H₂, the mean absolute error was 0.46 eV (20% of the mean size) in ωB97M-V, 0.55 (23%) in ωB97M(2) and 0.35 (15%) in CCSD(T). So ωB97M-V missed our pass mark (0.5 eV and 15%). On the 26 reactions by which the slabs' methods were checked, the mean absolute error was 0.72 eV (21% of the mean size) in ωB97M-V, 0.85 (25%) in ωB97M(2) and 0.32 (9.4%) in CCSD(T). On the 3 that burn ligands, the mean absolute error was 1.68 eV (2.7% of the mean size) in ωB97M-V, 1.68 (2.7%) in ωB97M(2) and 0.32 (2.1%) in CCSD(T) (on the 1 that gave a value). No scored case had Rh or Ir.", "enthalpy_at_25_°C_eV": {"CCSD(T)": -11.53, "ωB97M-V": -11.27, "ωB97M(2)": -10.77}}}, "doses": [{"dose": "PtF6", "sum": "PtF6(g) → Pt(s) + 6 F*", "steps": [{"step": "PtF6(g) → PtF6*", "rev-vdW-DF2": [-6.41, 0.0, 3.7, 3.6, 3.6], "r²SCAN+rVV10": [-7.24, 0.0, 3.7, 3.6, 3.6], "optB88-vdW": [-6.62, 0.0, 3.7, 3.6, 3.6], "RPBE": [-5.53, 0.0, 3.7, 3.6, 3.6]}, {"step": "PtF6* → PtF4* + 2 F*, with no saddle by assumption", "note": "Many starts of PtF6* fell apart as they relaxed on the learned potential PET-MAD, so the simulation lets it split and rejoin with no saddle, beside any path that has one. DFT didn't test that.", "reaction_energy_eV": {"rev-vdW-DF2": -5.5, "r²SCAN+rVV10": -5.87, "optB88-vdW": -5.48, "RPBE": -5.36}}, {"step": "PtF4* → PtF3* + F*", "note": "In DFT further bonds parted beyond its top.", "rev-vdW-DF2": [-1.56, 0.06, 12.2, 12.4, 12.4], "r²SCAN+rVV10": [-1.57, 0.14, 11.4, 11.7, 11.9], "optB88-vdW": [-1.54, 0.05, 12.4, 12.5, 12.5], "RPBE": [-1.74, 0.16, 11.3, 11.5, 11.7], "bonds_at_the_saddle": "Pt–F 2.30 Å", "log10_prefactor": 12.9}, {"step": "PtF3* → PtF2* + F*", "rev-vdW-DF2": [-1.18, 0.01, 12.7, 12.7, 12.7], "r²SCAN+rVV10": [-1.17, 0.03, 12.5, 12.6, 12.6], "optB88-vdW": [-1.16, 0.0, 12.8, 12.8, 12.8], "RPBE": [-1.26, 0.0, 13.0, 13.0, 13.0], "bonds_at_the_saddle": "Pt–F 2.59 Å", "log10_prefactor": 12.8}, {"step": "PtF2* → PtF* + F*", "note": "Its lowest proposed path had no saddle. Any further barrier is the height of a pose on that path over the lowest one.", "rev-vdW-DF2": [-2.61, 0.0, 13.0, 13.1, 13.1], "r²SCAN+rVV10": [-2.87, 0.0, 13.0, 13.1, 13.1], "optB88-vdW": [-2.52, 0.0, 13.0, 13.1, 13.1], "RPBE": [-2.7, 0.0, 13.0, 13.1, 13.1], "log10_prefactor": 13.1}, {"step": "PtF* → Pt* + F*", "note": "Its lowest proposed path had no saddle. Any further barrier is the height of a pose on that path over the lowest one.", "rev-vdW-DF2": [-1.6, 0.0, 13.0, 13.1, 13.1], "r²SCAN+rVV10": [-1.74, 0.0, 13.0, 13.1, 13.1], "optB88-vdW": [-1.61, 0.0, 13.0, 13.1, 13.1], "RPBE": [-1.28, 0.0, 13.0, 13.1, 13.1], "log10_prefactor": 13.1}, {"step": "Pt* → Pt(s)", "reaction_energy_eV": {"rev-vdW-DF2": -0.51, "r²SCAN+rVV10": -0.51, "optB88-vdW": -0.49, "RPBE": -0.42}}]}, {"dose": "H2", "sum": "3 H2(g) + 6 F* → 6 HF(g)", "steps": [{"step": "H2(g) → H2*", "times": "3", "rev-vdW-DF2": [-0.05, 0.0, 5.8, 5.7, 5.7], "r²SCAN+rVV10": [-0.05, 0.0, 5.8, 5.7, 5.7], "optB88-vdW": [-0.07, 0.0, 5.8, 5.7, 5.7], "RPBE": [0.01, 0.01, 5.8, 5.7, 5.7]}, {"step": "H2* → 2 H*", "times": "3", "rev-vdW-DF2": [-1.23, 0.43, 6.1, 6.7, 7.1], "r²SCAN+rVV10": [-1.59, 0.31, 7.4, 7.8, 8.0], "optB88-vdW": [-1.2, 0.5, 5.3, 6.1, 6.6], "RPBE": [-1.2, 0.5, 5.4, 6.1, 6.6], "bonds_at_the_saddle": "H–H 0.98 Å", "log10_prefactor": 10.5}, {"step": "F* + H* → HF*", "times": "6", "rev-vdW-DF2": [2.21, 2.48, -13.0, -8.4, -5.2], "r²SCAN+rVV10": [2.59, 2.81, -16.5, -11.3, -7.7], "optB88-vdW": [2.24, 2.57, -13.9, -9.2, -5.8], "RPBE": [2.17, 2.56, -13.8, -9.1, -5.8], "bonds_at_the_saddle": "F–H 1.07 Å", "log10_prefactor": 13.4}, {"step": "HF* → HF(g)", "times": "6", "rev-vdW-DF2": [0.23, 0.23, 11.7, 12.0, 12.2], "r²SCAN+rVV10": [0.26, 0.26, 11.4, 11.7, 11.9], "optB88-vdW": [0.26, 0.26, 11.4, 11.7, 11.9], "RPBE": [0.05, 0.05, 13.0, 13.1, 13.1], "log10_prefactor": 14.0}]}]}, "competing_reactions": {"fastest_steps_of_each_reactant_and_ligand": {"PtF6*": [{"step": "PtF6* → PtF4* + 2 F*, with no saddle by assumption", "values": "as above"}, {"step": "PtF6* → PtF5* + F*", "note": "In DFT further bonds parted beyond its top.", "rev-vdW-DF2": [-2.5, 0.02, 12.8, 12.9, 12.9], "r²SCAN+rVV10": [-2.63, 0.06, 12.4, 12.5, 12.6], "optB88-vdW": [-2.47, 0.01, 13.0, 13.0, 13.0], "RPBE": [-2.3, 0.0, 13.0, 13.1, 13.1], "bonds_at_the_saddle": "Pt–F 2.37 Å", "log10_prefactor": 13.1}, {"step": "PtF6* + Si* → PtF5* + SiF*", "note": "Its top is the highest of several saddles.", "rev-vdW-DF2": [-2.22, 4.2, 5.6, 6.6], "r²SCAN+rVV10": [-2.13, 0.9, 2.5, 4.2, 5.4], "optB88-vdW": [-2.23, 0.66, 5.0, 6.3, 7.2], "RPBE": [-1.92, 0.72, 4.5, 5.8, 6.7], "bonds_at_the_saddle": "Pt–F 2.18 Å, F–Si 3.34 Å", "log10_prefactor": 12.1}, {"step": "PtF6* → PtF6(g)", "rev-vdW-DF2": [6.41, 6.41, -51.1, -39.3, -31.1], "r²SCAN+rVV10": [7.24, 7.24, -59.9, -46.6, -37.3], "optB88-vdW": [6.62, 6.62, -53.3, -41.1, -32.7], "RPBE": [5.53, 5.53, -41.7, -31.6, -24.5], "log10_prefactor": 17.1}], "Si2Cl6*": [{"step": "Si2Cl6* → Si2Cl6(g)", "rev-vdW-DF2": [0.51, 0.51, 12.1, 12.9, 13.1], "r²SCAN+rVV10": [0.57, 0.57, 11.5, 12.3, 12.9], "optB88-vdW": [0.67, 0.67, 10.4, 11.4, 12.1], "RPBE": [-0.34, 0.0, 13.0, 13.1, 13.1], "log10_prefactor": 17.3}, {"step": "Si2Cl6* → SiCl2SiCl3* + Cl*", "rev-vdW-DF2": [-1.53, 0.41, 8.0, 8.7, 9.3], "r²SCAN+rVV10": [-1.79, 0.38, 8.3, 9.0, 9.5], "optB88-vdW": [-1.5, 0.46, 7.5, 8.3, 8.9], "RPBE": [-1.31, 0.84, 3.4, 4.9, 6.0], "bonds_at_the_saddle": "Si–Cl 2.21 Å", "log10_prefactor": 12.3}, {"step": "Si2Cl6* → 2 SiCl3*", "note": "Its top is the highest of several saddles.", "rev-vdW-DF2": [-1.73, 0.45, 7.7, 8.5, 9.1], "r²SCAN+rVV10": [-2.02, 0.43, 8.0, 8.7, 9.3], "optB88-vdW": [-1.68, 0.51, 7.0, 8.0, 8.6], "RPBE": [-1.48, 0.94, 2.5, 4.2, 5.4], "bonds_at_the_saddle": "Si–Si 2.40 Å", "log10_prefactor": 12.5}], "H2*": [{"step": "H2* → H2(g)", "rev-vdW-DF2": [0.05, 0.05, 11.8, 11.7, 11.6], "r²SCAN+rVV10": [0.05, 0.05, 11.8, 11.8, 11.7], "optB88-vdW": [0.07, 0.07, 11.6, 11.5, 11.5], "RPBE": [-0.01, 0.0, 12.4, 12.3, 12.1], "log10_prefactor": 12.2}, {"step": "H2* → 2 H*", "values": "as above"}, {"step": "H2* + F* → HF* + H*", "rev-vdW-DF2": [0.98, 1.64, -7.3, -4.4, -2.3], "r²SCAN+rVV10": [1.01, 1.66, -7.5, -4.5, -2.5], "optB88-vdW": [1.04, 1.75, -8.5, -5.4, -3.2], "RPBE": [0.97, 1.77, -8.6, -5.5, -3.3], "bonds_at_the_saddle": "H–H 1.09 Å, H–F 1.17 Å", "log10_prefactor": 10.0}]}, "the_precursor_alone": {"about": "One dose and purge of the precursor on the clean face at 400 °C, in rev-vdW-DF2's simulation.", "gases_given_off_less_taken_up_per_nm2": {"PtF6(g)": -9.4, "PtF4(g)": 6.0, "SiF4(g)": 4.9, "F2(g)": 0.87, "PtF5(g)": 0.18, "F(g)": 0.064}, "left_on_each_nm2": {"F*": 10, "Pt*": 5.5}, "doubt": "For its gases to leave at 400 °C, the model's crowding has to weaken their binding: PtF4's by at least 3.1 eV and F2's by at least 6.7 eV. On a real face they may stay, or react in another way.", "one_of_its_routes": "PtF6(g) → PtF4(g) + 2 F*", "steps": [{"step": "PtF6(g) → PtF6*", "values": "as above"}, {"step": "PtF6* → PtF4* + 2 F*, with no saddle by assumption", "values": "as above"}, {"step": "PtF4* → PtF4(g)", "rev-vdW-DF2": [5.53, 5.53, -41.2, -31.2, -24.1], "r²SCAN+rVV10": [6.19, 6.19, -48.3, -37.0, -29.0], "optB88-vdW": [5.65, 5.65, -42.6, -32.3, -25.0], "RPBE": [4.48, 4.48, -30.1, -21.9, -16.3], "log10_prefactor": 17.5}]}, "by_thermodynamics": {"about": "Each reactant's most favourable overall reaction by itself or with the film, whatever its rate, among the calculated solids and this network's gases, by rev-vdW-DF2's free energy at 300 °C.", "PtF6": {"reaction": "4 PtSi(s) + PtF6(g) → 5/2 Pt2Si(s) + 3/2 SiF4(g)", "electronic energy, and free energy at 200, 300 and 400 °C with each gas at 1 bar, in eV": {"rev-vdW-DF2": [-15.88, -16.01, -16.05, -16.08], "r²SCAN+rVV10": [-16.97, -17.1, -17.14, -17.17], "optB88-vdW": [-16.14, -16.28, -16.31, -16.35], "RPBE": [-15.67, -15.81, -15.84, -15.88]}, "agreement": "The functionals agree on the sign at 300 °C, where they differ by up to 1.30 eV, or 8% of its mean size."}, "Si2Cl6": {"reaction": "Si2Cl6(g) → 1/2 Si(s) + 3/2 SiCl4(g)", "electronic energy, and free energy at 200, 300 and 400 °C with each gas at 1 bar, in eV": {"rev-vdW-DF2": [-0.11, -0.37, -0.41, -0.46], "r²SCAN+rVV10": [-0.16, -0.42, -0.46, -0.51], "optB88-vdW": [-0.07, -0.33, -0.38, -0.42], "RPBE": [-0.11, -0.38, -0.42, -0.47]}, "agreement": "The functionals agree on the sign at 300 °C, where they differ by up to 0.08 eV, or 19% of its mean size."}, "H2": "none"}, "decomposition_in_the_gas": {"method": "Single points in Gaussian bases in our DFT code, on PBE0-D3(BJ) structures, for the single steps that a search with the learned potential OrbMol-v2 found likeliest. Saddles have transition-state theory's rates, and bonds that break without one a ceiling, from rejoining at every collision. The rates are for 10 Pa of the vapour in 100 Pa of N2, and are forward ones alone, so less is lost where the products rejoin. Surfaces, chains and routes of several steps aren't counted, and can be far faster. Against 5 measured rates of silanes' and aluminium alkyls' eliminations at high pressure, the rates were off by a mean factor of 18.1 in ωB97M-V, 19.8 in PBE0-D3(BJ) and 86.0 in r²SCAN-D4. As free-energy barriers, in ωB97M-V, 8 differences between them of over 0.2 eV (0.68 on average) were 29% off, and 100% had the right sign. So ωB97M-V missed our pass mark (tenfold, with differences under 50% off and 85% right in sign). No transition metal's rate was checked, nor the slowing at low pressure. These rates aren't in the simulation.", "PtF6": {"fastest_at_400_°C": "PtF6 → PtF5 + F", "log10 of a ceiling on the calculated channels' forward rate per second at 200, 300 and 400 °C": {"ωB97M-V": [-3.0, -0.1, 1.7], "PBE0-D3(BJ)": [-5.3, -1.9, 0.3], "r²SCAN-D4": [-11.3, -6.4, -3.2], "ωB97M(2)": [-4.5, -1.3, 0.8], "CCSD(T)": [-3.0, -0.2, 1.7]}}, "Si2Cl6": {"fastest_at_400_°C": "Si2Cl6 → SiCl4 + SiCl2", "log10 of the calculated channels' forward rate per second at 200, 300 and 400 °C": {"ωB97M-V": [-7.2, -3.5, -1.0], "PBE0-D3(BJ)": [-7.7, -3.9, -1.3], "r²SCAN-D4": [-7.7, -4.0, -1.3], "ωB97M(2)": [-8.3, -4.4, -1.7], "CCSD(T)": [-8.8, -4.8, -2.1]}}, "H2": {"fastest_at_400_°C": "H2 → 2 H", "log10 of a ceiling on the calculated channels' forward rate per second at 200, 300 and 400 °C": {"ωB97M-V": [-39.8, -31.6, -25.8], "PBE0-D3(BJ)": [-38.0, -30.1, -24.5], "r²SCAN-D4": [-39.4, -31.3, -25.6], "ωB97M(2)": [-39.8, -31.6, -25.8], "CCSD(T)": [-40.2, -31.9, -26.1]}}}}, "simulated_growth": {"about": "Simulated every 25 °C. Growth is the metal's atoms a nm² in the last cycle, and counts from 0.15. It's unlimited, as in chemical vapour deposition, if it's over 30 or if a dose of the precursor by itself still deposits over a quarter as much after 200 to 1,900 s of it, on the shared steps, which lack any traps or routes that this cycle's add. That deposit may then still be changing, by tenfold or more. What one reactant deposits otherwise is named at about that share, and etching is a net loss of the metal. Such rates assume an endless supply of gas. Self-limited growth needn't be saturated, since the cycle may clear the residues that stop a reactant by itself. A window is where growth is self-limited, the metal's share of the deposit is within 9 at.% of the film's, the precursor doesn't go on depositing with its residues, and no foreign solid is named. One is named only if it's favoured at the end of every dose (in unlimited growth, of the precursor's), among the elements and the incomplete set of compounds, nearly all binary, that were calculated. The face also has to hold over one atom a nm² of each of its foreign elements, even if only in whole ligands, so a solid may be favoured within a window too. Of several, the one that gains most for each of its atoms is named, though another may be more stable. All four functionals put every checked deposition from a halide, a carbonyl or RuO4 too far uphill, by about half of its enthalpy's mean size, so a lack of growth, or etching, may be false even where they agree.", "doubt": "PtF4 or PtF5 leaves as fast as its vapour pressure in the model allows at 50 to 75 °C in rev-vdW-DF2; 150 to 225 °C in r²SCAN+rVV10; 100 to 150 °C in optB88-vdW. That rate is an upper bound, and the pressure can be several powers of ten off, so any etching, onset or end of growth there is unsure. Near or below the simulated amounts of Pt* and F*, DFT's layers rebuild the face or react, so their saturation is unsure, and a real face may go on reacting.", "rev-vdW-DF2": {"outcomes": {"50 to 325 °C": "no growth of PtSi", "350 to 650 °C": "self-limited growth, off the film's composition"}, "°C": [100, 150, 200, 250, 300, 350, 400], "Pt in a cycle": [0, 0, 0, 0, 0, 0.25, 0.66], "Si in a cycle": [0, 0, 0, 0, 0, 0, 0], "Pt from the precursor alone": [0, 0, 0, -0.0071, -0.034, -0.075, "etches all within reach"], "at_325_°C_where_the_cycles_give_no_growth": {"left_on_each_nm2": {"Pt*": 11, "F*": 9.7, "Cl*": 5.0, "H*": 1.2}, "most_limiting_step": "F* + H* → HF*, in the dose and purge of H2. Its barrier on the bare face is 2.48 eV. Made ten times faster both ways, it raises the growth a few cycles later from -0.00059 to 0.58, the most of 40 tried that pile up no residue. Over the last 20 of 200 more cycles the mean growth is 0.58 with that haste, and 0.079 without."}}, "r²SCAN+rVV10": {"outcomes": {"50 to 125 °C": "no growth of PtSi", "150 to 175 °C": "self-limited growth, off the film's composition", "200 to 400 °C": "no growth of PtSi", "425 to 650 °C": "self-limited growth, off the film's composition"}, "°C": [100, 150, 200, 250, 300, 350, 400], "Pt in a cycle": [0.013, 0.62, 0, 0, 0, 0, 0.12], "Si in a cycle": [0, 0, 0, 0, 0, 0, 0], "Pt from the precursor alone": [0, 0, 0, 0, 0, -0.023, -0.082], "still_changing_in_the_last_cycle": "400 °C", "at_125_°C_where_the_cycles_give_no_growth": {"left_on_each_nm2": {"Pt*": 11, "PtF6*": 5.6, "Cl*": 5.1, "H*": 5.0}, "most_limiting_step": "PtF6* + H* → PtF5* + HF*, in the dose and purge of H2. Its barrier on the bare face is 1.26 eV. Made ten times faster both ways, it raises the growth a few cycles later from 0.00028 to 0.64, the most of 10 tried that pile up no residue. Over the last 20 of 200 more cycles the mean growth is 0.64 with that haste, and 0.11 without."}}, "optB88-vdW": {"outcomes": {"50 °C": "no growth of PtSi", "75 to 100 °C": "self-limited growth, off the film's composition", "125 to 400 °C": "no growth of PtSi", "425 to 650 °C": "self-limited growth, off the film's composition"}, "°C": [100, 150, 200, 250, 300, 350, 400], "Pt in a cycle": [0.21, 0, 0, 0, -0.011, 0.011, 0.13], "Si in a cycle": [0, 0, 0, 0, -0.011, 0, -0.025], "Pt from the precursor alone": [0, 0, 0, -0.014, -0.051, "etches all within reach", "etches all within reach"], "still_changing_in_the_last_cycle": "325 to 350 °C", "at_50_°C_where_the_cycles_give_no_growth": {"left_on_each_nm2": {"PtF6*": 6.9, "Cl*": 5.1, "H*": 5.0, "Pt*": 1.9}, "most_limiting_step": "None was confirmed. Making Pt(s) + Si* → PtSi(s) ten times faster both ways raises the growth a few cycles later from 0.0037 to 0.0072, the most of 9 tried that pile up no residue, but that gain fades. Over the last 20 of 200 more cycles the mean growth is 4.3e-05 with that haste, and 0.00016 without. No other step was followed so long."}}, "RPBE": {"outcomes": {"50 to 300 °C": "no growth of PtSi", "325 to 575 °C": "self-limited growth, off the film's composition", "600 °C": "no growth of PtSi", "625 °C": "etching", "650 °C": "etching; a dose converts or removes nearly all of the main solid within reach, so the amounts may depend on that assumed depth"}, "°C": [100, 150, 200, 250, 300, 350, 400], "Pt in a cycle": [0, 0, 0, 0, -0.0081, 0.49, 0.66], "Si in a cycle": [0, 0, 0, 0, -0.0082, 0, 0], "Pt from the precursor alone": [0, 0, 0, 0, -0.0061, -0.13, "etches all within reach"], "at_300_°C_where_the_cycles_give_no_growth": {"left_on_each_nm2": {"F*": 9.8, "Pt*": 7.5, "H*": 3.2}, "most_limiting_step": "None was found within a few cycles, but making F* + H* → HF* ten times faster both ways helps later. Over the last 20 of 200 more cycles the mean growth is 0.45 with that haste, and 0.061 without. No other step was followed so long."}}, "rev-vdW-DF2, if every adsorbate crowds every other": {"50 to 75 °C": "no growth of PtSi", "100 °C": "no growth of PtSi, with solid PtF4 favoured", "125 to 150 °C": "no growth of PtSi, with solid PtF5 favoured", "175 to 650 °C": "no growth of PtSi"}, "rev-vdW-DF2, if a metal atom can join or leave the film with one halogen, as at a kink": {"50 to 325 °C": "no growth of PtSi", "350 to 650 °C": "self-limited growth, off the film's composition"}}, "one_simulated_cycle": {"about": "Cycle 100 of rev-vdW-DF2's simulation at 375 °C, on each nm². Only the largest amounts are given.", "doses": [{"dose": "PtF6", "gases_given_off_less_taken_up": {"PtF6(g)": -2.1, "PtF4(g)": 1.5, "F2(g)": 0.77, "HF(g)": 0.15, "PtF5(g)": 0.039, "F(g)": 0.032}, "left_after_its_purge": {"Pt*": 13, "F*": 12, "Cl*": 5.0}, "change_in_solids": {"Pt(s)": 0.59}}, {"dose": "Si2Cl6", "gases_given_off_less_taken_up": {"SiF4(g)": 0.028, "Si2Cl6(g)": -0.015}, "left_after_its_purge": {"Pt*": 13, "F*": 11, "Cl*": 5.1}, "change_in_solids": {}}, {"dose": "H2", "gases_given_off_less_taken_up": {"HF(g)": 4.7, "H2(g)": -2.5, "HCl(g)": 0.087}, "left_after_its_purge": {"Pt*": 13, "F*": 6.6, "Cl*": 5.0, "H*": 0.15}, "change_in_solids": {}}]}, "simulated_window_up_to_400_°C": {"rev-vdW-DF2": "none", "r²SCAN+rVV10": "none", "optB88-vdW": "none", "RPBE": "none", "agreement": "No functional has one.", "rev-vdW-DF2, if every adsorbate crowds every other": "none", "rev-vdW-DF2, if a metal atom can join or leave the film with one halogen, as at a kink": "none", "self-limited growth, without the window's other conditions": {"rev-vdW-DF2": "350 to 400 °C", "r²SCAN+rVV10": "150 to 175 °C", "optB88-vdW": "75 to 100 °C", "RPBE": "325 to 400 °C"}}}